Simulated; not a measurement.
{"formula": "Nb3MnIr4", "space_group": "Pmma", "property": "Bader charges", "method": {"name": "r²SCAN, with Bader's analysis of the density", "program": "our DFT code", "known_error": "In our tests on over 100 crystals, our DFT code's and VASP's mean charges of an element differed by 0.01 e in the median, and by about 0.3 e at most, in perchlorates, where our DFT code's match a calculation with all the electrons."}, "notes": ["Sites are numbered by element in the order of the structure's list, and are given only where an element's atoms differ by 0.05 e or more.", "A Bader charge is not an oxidation state: in a salt it's usually smaller, and in an alloy it also counts how the atoms share the space.", "Our own script averages the atoms' charges, and gives any maximum of the density on a bond between two like atoms of a non-metal or metalloid to those atoms.", "Electrons between the atoms, as in an electride, count as an atom's unless the density has a maximum there.", "The values leave out spin–orbit coupling.", "The remaining notes are on the crystal's structure and ground state.", "r²SCAN can give a metal moments that are too large, or that the real one lacks, and can choose the wrong order."], "structure": {"cell": {"a": 9.056, "b": 5.692, "c": 4.785}, "sites": [["Nb", "2a", 0, 0, 0], ["Nb", "2e", 0.25, 0, 0.3778], ["Nb", "2f", 0.25, 0.5, 0.3545], ["Mn", "2b", 0, 0.5, 0], ["Ir", "4h", 0, 0.2545, 0.5], ["Ir", "4k", 0.25, 0.2581, 0.8654]], "relaxed_in": "r²SCAN", "starting_structure": "a calculated one from the Alexandria database"}, "values": {"mean_charges_e": {"Nb": 1.31, "Mn": 0.76, "Ir": -1.17}, "charges_of_unlike_sites_e": {"Nb1": 1.34, "Nb2": 1.27, "Nb3": 1.32}, "mean_basin_volumes_Å3": {"Nb": 12.4, "Mn": 10.4, "Ir": 18.9}}, "ground_state": {"method": "r²SCAN", "program": "our DFT code", "energy_above_hull_meV_per_atom": 30, "magnetic_order": "antiferromagnetic"}, "run_times": {"this_property": ["Our DFT code, r²SCAN single point with Bader charges (32 atoms, 180 k-points, spin-polarised): 4.9 min on 16 vCPUs (Intel Xeon)."]}}